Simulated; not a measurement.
{"formula": "UIr2Zn20", "space_group": "Fd-3m", "property": "Bader charges", "method": {"name": "r²SCAN, with Bader's analysis of the density", "program": "our DFT code", "known_error": "In our tests on over 100 crystals, our DFT code's and VASP's mean charges of an element differed by 0.01 e in the median, and by about 0.3 e at most, in perchlorates, where our DFT code's match a calculation with all the electrons."}, "notes": ["Sites are numbered by element in the order of the structure's list, and are given only where an element's atoms differ by 0.05 e or more.", "A Bader charge is not an oxidation state: in a salt it's usually smaller, and in an alloy it also counts how the atoms share the space.", "Our own script averages the atoms' charges, and gives any maximum of the density on a bond between two like atoms of a non-metal or metalloid to those atoms.", "Electrons between the atoms, as in an electride, count as an atom's unless the density has a maximum there.", "The values leave out spin–orbit coupling.", "The remaining notes are on the crystal's structure and ground state.", "A partly filled 5f shell has several states in r²SCAN, and a calculation can end in one that is up to 0.1 eV per atom above the lowest, with another gap and another ranking of the magnetic orders. In our tests, r²SCAN's volumes for metals with moments on uranium ran from 4% too small to 7% too large.", "DFT can miss strong correlation in the 5f bands of uranium, so the real states at the Fermi level may be quite different.", "r²SCAN can give a metal moments that are too large, or that the real one lacks, and can choose the wrong order."], "caution": "The crystal's structure or ground state is in some doubt; see the notes after the results.", "structure": {"origin_choice": 2, "cell": {"a": 14.102}, "sites": [["U", "8a", 0.125, 0.125, 0.125], ["Ir", "16d", 0.5, 0.5, 0.5], ["Zn", "16c", 0, 0, 0], ["Zn", "48f", 0.4864, 0.125, 0.125], ["Zn", "96g", 0.06, 0.06, 0.3234]], "relaxed_in": "r²SCAN", "starting_structure": "a calculated one from the Materials Project"}, "values": {"mean_charges_e": {"U": 1.24, "Ir": -1.31, "Zn": 0.07}, "charges_of_unlike_sites_e": {"Zn1": -0.07, "Zn2": 0.24, "Zn3": 0.01}, "mean_basin_volumes_Å3": {"U": 21.4, "Ir": 19.8, "Zn": 14.5}}, "ground_state": {"method": "r²SCAN", "program": "our DFT code", "energy_above_hull_meV_per_atom": 0, "magnetic_order": "ferromagnetic", "kind_of_order_is_decided_in_this_method": false}, "notes_on_the_results": {"notes": ["The remaining notes are on the crystal's structure and ground state.", "The ground state's moments on uranium are the spins alone, without the orbital moments that spin–orbit coupling brings. The real moments on uranium, and their order, may be quite different, and in many such metals they vanish.", "The magnetic order is undecided, since the lowest states are too close to rank with confidence.", "A distortion to a lower symmetry shifts atoms by up to 0.04 Å, which is averaged out in the structure that is given."]}, "run_times": {"this_property": ["Our DFT code, r²SCAN single point with Bader charges (92 atoms, 64 k-points, spin-polarised): 12 min on 16 vCPUs (AMD EPYC)."]}}